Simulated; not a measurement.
{"formula": "VFe3Si2", "space_group": "P-3m1", "property": "electric field gradients and quadrupole couplings", "method": {"name": "r²SCAN", "program": "dft", "known_error": "In our tests on 74 crystals, none a known magnet or with a U, 83 quadrupole couplings lay typically 10% from the measured ones, but small ones can be far off, and in four salts with nearly degenerate d orbitals Fe's Mössbauer splittings were mostly 1.6 to 3 times too large."}, "notes": ["The gradients are for atoms at rest. Vzz is the tensor's principal value of largest size. A coupling is the size of eQVzz/h, for the isotope's tabulated quadrupole moment Q (Stone, IAEA, INDC(NDS)-0833, 2021). A site's number counts its element's sites in the structure's order.", "The gradients are those of the magnetic state, whose order, uneven filling of the orbitals or slight distortion can give a site a gradient or an asymmetry that the structure's symmetry forbids. Where it makes a site's atoms differ, the largest is given. An NQR line leaves out the hyperfine field of that order, which would split it.", "The remaining notes are on the crystal's structure and ground state.", "r²SCAN puts the magnetic metals Cr, Fe and Co too low in energy beside many of their compounds, so one that has been made can seem unstable, most of all where that element is among its competing phases.", "r²SCAN can give a metal moments that are too large, or that the real one lacks, and can choose the wrong order."], "caution": "Some of these results are doubtful; see the notes after them.", "values": {"sites": {"V": {"Vzz_1e21_V_per_m2": 0.11, "asymmetry": 0.01, "Vzz_axis": "at 17° to its shortest bond (to Fe)", "isotope": "51V", "quadrupole_coupling_size_MHz": 0.141, "highest_NQR_line_MHz": 0.03}, "Fe1": {"Vzz_1e21_V_per_m2": -0.68, "asymmetry": 0.96}, "Fe2": {"Vzz_1e21_V_per_m2": -0.32, "asymmetry": 0.5}, "Fe3": {"Vzz_1e21_V_per_m2": -0.52, "asymmetry": 0.83}, "Si1": {"Vzz_1e21_V_per_m2": 0.7, "asymmetry": 0.57}, "Si2": {"Vzz_1e21_V_per_m2": -0.86, "asymmetry": 0.48}, "Si3": {"Vzz_1e21_V_per_m2": 0.27, "asymmetry": 0.61}}}, "structure": {"cell": {"a": 3.931, "c": 9.645}, "sites": [["V", "2d", "1/3", "2/3", 0.1694], ["Fe", "2c", 0, 0, 0.257], ["Fe", "2d", "1/3", "2/3", 0.4211], ["Fe", "2d", "1/3", "2/3", 0.9143], ["Si", "1a", 0, 0, 0], ["Si", "1b", 0, 0, 0.5], ["Si", "2d", "1/3", "2/3", 0.666]], "relaxed_in": "r²SCAN", "starting_structure": "a calculated one from the Alexandria database"}, "ground_state": {"method": "r²SCAN", "program": "dft", "energy_above_hull_meV_per_atom": 18, "magnetic_order": "antiferromagnetic"}, "notes_on_the_results": {"notes": ["By Löwdin's projections, V's d orbitals hold 3.97 electrons, and dxy + dx²−y² − (dxz + dyz)/2 − dz² is 0.00, with z along the axis of Vzz. These counts move charge from anions to cations, so they compare only between sites with like neighbours, and to about 0.03 electron. A positive imbalance makes Vzz more positive, but uneven p orbitals, which aren't counted, often outweigh it.", "At Fe1, Fe2, Fe3, Si1, Si2 and Si3, a coarser mesh of k-points may change the gradient by up to a quarter, or by 0.04 × 10²¹ V/m² where it is small.", "Where the asymmetry is near 1, Vzz's sign and axis say little.", "The remaining notes are on the crystal's structure and ground state.", "In its magnetic order, a distortion strains the crystal by up to 1.6% and shifts atoms by up to 0.04 Å, which is averaged out in the structure that is given."]}, "run_times": {"this_property": ["r²SCAN single point with electric field gradients, 2 runs (24 atoms, spin-polarised): 2.0 min (360 k-points) and 2.6 min (720 k-points) on 16 vCPUs (AMD EPYC).", "r²SCAN single point (24 atoms, 360 k-points, spin-polarised): 2.2 min on 16 vCPUs (AMD EPYC).", "Together these used 1.8 vCPU-hours."]}}